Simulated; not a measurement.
{"formula": "CdAs2", "space_group": "I4_122", "property": "thermal expansion", "method": {"name": "the quasi-harmonic approximation to first order (Grüneisen's relation), by finite displacements in r²SCAN+rVV10", "program": "The DFT code for the forces and stresses, with our own scripts for the phonons and their sums", "known_error": "In our test of r²SCAN on 31 insulators without moments, mostly simple and all bonded in three dimensions, the mean coefficient near 300 K was typically 9% from the measured one, and nine in ten were within 20%, while the seven whose axes were compared, all uniaxial, were typically 1 × 10⁻⁶/K off along an axis and 4 at worst, which a crystal that expands more may exceed."}, "notes": ["The phonons are frozen waves at 6 special wavevectors, in supercells of up to 24 atoms, with the crystal pulled and pushed by up to 0.8%.", "The modes and the stiffness are kept as at 0 K, so above 300 K a real crystal's coefficient usually rises further than these do.", "The full quasi-harmonic approximation, which lets the crystal soften as it swells and here, as a simplification, takes each frequency as a straight line in the strain, tends to overshoot in insulators.", "The listed modes are at the volume of 0 K, and their Grüneisen parameters are for pressure from all sides. A single mode's is less sure than a group's, above all at a low frequency.", "Left out are defects, melting and other changes of phase, and any anharmonicity beyond the modes' shift with strain.", "A mean coefficient is over the directions, and at one temperature unless a range is named. The bulk moduli are Reuss's bound. Those at 0 and 300 K are the static lattice's at those temperatures' volumes, so they have only the softening that comes from swelling. The modes are grouped by frequency, and their Grüneisen parameters are weighted by heat capacity. Those, the thermal pressures and any compliances are at the volume of 0 K with zero-point motion, and the mean coefficient is the thermal pressure over three times the modulus there.", "Wavevectors q are in the reciprocal axes of the conventional cell."], "caution": "The crystal's structure or ground state is in some doubt; see the notes after the results.", "structure": {"cell": {"a": 7.981, "c": 4.691}, "sites": [["Cd", "4a", 0, 0, 0], ["As", "8f", 0.4396, 0.25, 0.125]], "relaxed_in": "r²SCAN+rVV10", "starting_structure": "a calculated one from the Materials Project"}, "values": {"mean_linear_expansion_at_300_K_1e-6_per_K": 8.2, "expansion_by_axis_at_300_K_1e-6_per_K": {"a": 8.6, "b": 8.6, "c": 7.4}, "thermal_pressure_by_axis_at_300_K_MPa_per_K": {"a": 1.1, "b": 1.1, "c": 1.3}, "compliances_at_0_K_per_TPa": {"S11 + S12": 14.9, "S13": -5.73, "S33": 14.9}, "mean_linear_expansion_by_temperature_1e-6_per_K": {"100 K": 5.4, "200 K": 7.6, "300 K": 8.2, "400 K": 8.4, "500 K": 8.5, "700 K": 8.6, "1000 K": 8.6, "1300 K": 8.6}, "mean_linear_expansion_from_300_to_1000_K_1e-6_per_K": 8.5, "fully_quasi_harmonic_expansion_at_300_K_1e-6_per_K": 8.5, "mean_gruneisen_parameter_at_300_K": 0.72, "mean_frequency_by_third_of_the_modes_cm-1": {"lowest": 59, "middle": 142, "highest": 230}, "gruneisen_parameter_by_third_of_the_modes": {"lowest": 0.2, "middle": 1.2, "highest": 0.8}, "part_of_mean_expansion_by_third_of_the_modes_1e-6_per_K": {"lowest": 0.7, "middle": 4.6, "highest": 2.8}, "thermal_pressure_at_300_K_MPa_per_K": 1.1, "zero_point_swelling_percent_of_volume": 0.32, "volume_at_300_K_Å3_per_atom": 25.1, "density_at_300_K_g_per_cm3": 5.78, "static_bulk_modulus_GPa": 47, "bulk_modulus_at_0_K_GPa": 46, "bulk_modulus_at_300_K_GPa": 45, "heat_capacity_at_constant_pressure_at_300_K_J_per_K_mol_atoms": 23.9, "specific_heat_at_300_K_J_per_g_K": 0.273, "calculated_wavevectors": [{"at": "q = (1/2, 0, 0)", "percent_of_zone": 25.0, "modes_as_cm-1_and_gruneisen_parameter": [[32, -1.4], [48, 1.4], [51, 0.3], [60, 0.8], [67, 0.7], [79, 0.4], [96, 1.3], [110, 1.2], [135, 1.1], [143, 0.3], [167, 2.4], [193, 1.26], [205, 1.25], [206, 1.13], [222, 0.26], [249, 0.59], [249, 0.56], [253, 0.67]]}, {"at": "q = (1/4, 0, 1/4)", "percent_of_zone": 12.5, "modes_as_cm-1_and_gruneisen_parameter": [[34, -1.5], [42, 0.6], [59, 0.2], [61, 0.6], [77, 0.7], [78, 1.0], [86, 1.0], [101, 1.1], [129, 1.0], [141, 0.7], [188, 1.17], [194, 1.26], [198, 1.77], [206, 1.25], [223, 0.29], [240, 0.53], [252, 0.49], [258, 0.69]]}, {"at": "q = (1/2, 1/4, 1/4)", "percent_of_zone": 25.0, "modes_as_cm-1_and_gruneisen_parameter": [[36, -0.9], [44, -0.3], [57, 0.4], [65, 0.6], [71, 0.8], [78, 0.5], [106, 1.2], [114, 1.3], [122, 1.0], [140, 0.7], [181, 1.81], [194, 1.25], [199, 1.34], [204, 1.25], [223, 0.29], [239, 0.5], [254, 0.58], [257, 0.64]]}, {"at": "q = (3/4, 0, 1/4)", "percent_of_zone": 12.5, "modes_as_cm-1_and_gruneisen_parameter": [[35, -1.6], [43, -0.8], [55, 0.3], [68, 0.8], [72, 0.5], [86, 1.1], [107, 0.9], [116, 1.2], [125, 1.5], [139, 0.7], [174, 2.13], [192, 1.26], [201, 1.27], [204, 1.22], [223, 0.28], [239, 0.46], [252, 0.62], [259, 0.66]]}, {"at": "q = (0, 0, 1/2)", "percent_of_zone": 12.5, "modes_as_cm-1_and_gruneisen_parameter": [[40, -1.4], [48, -0.3], [56, 0.2], [64, -0.2], [74, 0.6], [83, 1.4], [96, 1.1], [123, 1.6], [127, 0.4], [129, 1.0], [190, 1.61], [194, 1.14], [199, 1.28], [199, 1.66], [227, 0.35], [230, 0.39], [253, 0.51], [262, 0.71]]}, {"at": "q = (1/2, 1/2, 1/2)", "percent_of_zone": 12.5, "modes_as_cm-1_and_gruneisen_parameter": [[42, -1.0], [42, -1.0], [66, 0.5], [66, 0.5], [81, 0.8], [81, 0.8], [98, 1.0], [98, 1.0], [137, 1.0], [137, 1.0], [188, 1.43], [188, 1.43], [202, 1.37], [202, 1.37], [229, 0.38], [229, 0.38], [258, 0.61], [258, 0.61]]}]}, "measured": ["Measured: density 5.8 g/cm³ (directly measured).", "Measured: density 5.88 g/cm³ (tetragonal)."], "ground_state": {"method": "r²SCAN+rVV10", "program": "dft", "energy_above_hull_meV_per_atom": 0, "magnetic_order": "none"}, "notes_on_the_results": {"notes": ["As a check, a set that samples the zone more coarsely (3 special wavevectors, in supercells of up to 24 atoms) gives a mean coefficient of 8.3 × 10⁻⁶/K and a mean Grüneisen parameter of 0.72, both at 300 K. Along an axis the two sets' coefficients differ by up to 0.1 × 10⁻⁶/K. Both sets were chosen by the learned potentials PET-OMAD and PET-MAD, which give 8.7 and 31.0 × 10⁻⁶/K for the mean coefficient at 300 K, on structures that the potentials relaxed and DFT didn't.", "In the coarser set of wavevectors, the Grüneisen parameters of the groups of modes differ by up to 0.02, and their mean frequencies by up to 1%.", "Modes with a negative Grüneisen parameter cancel 12% of what the rest adds to the mean coefficient. In the coarser set that share is 12%.", "In DFT the crystal has no imaginary mode at the wavevectors that were calculated for these numbers, near the volume that zero-point motion gives it. It is stable throughout the zone in the learned potentials PET-OMAD, PET-MAD and PET-OMat, on structures that the potentials relaxed and DFT didn't.", "A separate calculation of its harmonic spectrum, by frozen waves, found no imaginary mode at its own wavevectors.", "The remaining notes are on the crystal's structure and ground state.", "At its size, the gap in r²SCAN+rVV10 is typically 20 to 40% too narrow, by our tests, and can be under half the real one."]}, "run_times": {"this_property": ["The learned potential PET-OMAD, relaxation, and quasi-harmonic phonons in supercells (6-atom unit cell): 43 s on 4 vCPUs (Intel Xeon).", "The learned potential PET-MAD, relaxation, and quasi-harmonic phonons in supercells (6-atom unit cell): 48 s on 4 vCPUs (Intel Xeon).", "The learned potential PET-OMat, relaxation, and quasi-harmonic phonons in supercells (6-atom unit cell): 38 s on 4 vCPUs (Intel Xeon).", "r²SCAN+rVV10 single point, 12 runs (6 atoms, 360 k-points): 15 to 18 s each on 4 vCPUs (Intel Xeon), summing to 3.2 min.", "r²SCAN+rVV10 single point, 188 runs (24 atoms): from 49 s (96 k-points) to 4.6 min (112 k-points) on 16 vCPUs (Intel Xeon), summing to 4.9 h.", "Together these used 79 vCPU-hours."]}}